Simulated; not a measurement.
{"material": "amorphous SiO₂/largely crystalline HfO₂ with an oxide layer of 75% Ti and 25% W", "family": "dipole layers between amorphous silica and largely crystalline hafnia", "design": {"dopant": "W", "codopant": "Ti", "share": 75}, "added_cations_1e14_per_cm2": {"Ti": 5.44, "W": 1.81}, "method": "Learned potentials made this structure. NEP89 quenched the two films, and PET-MAD relaxed them, and then, with every mass set to 25 u, melted the middle of the stack at 5000 K, held it at 3200 K for 4.5 ps, cooled it to 1400 K in 9 ps and then to 100 K, and relaxed it. r²SCAN at 500 eV (PAW, Γ point, dipole correction) then relaxed it for up to 12 steps, towards 0.12 eV/Å. Atoms tagged 0 stayed where the potentials put them, and those tagged 2 moved as one body. The undoped stacks' and crystalline oxides' values were calculated beforehand in the DFT code, with the same PAW files. A threshold shift is the vacuum step of a blank, which is the same stack with a layer of HfO₂, less this stack's.", "check_against_measurements": "This method missed its check: for six elements, differences between mean shifts were 0.32 V off, where 0.25 was allowed and predicting no change gives 0.44. That supports a large change's direction, and not its size. The other quantities are unchecked. Measured with Ti alone, in other stacks: about +0.25 V for 1 nm of its oxide (Maeng et al., Applied Physics Letters 96, 082905, 2010). No measured shift was compared for W.", "limits": "There is no silicon channel, gate metal or fixed charge, and the layer was put at the interface by hand. The potentials have no explicit long-range electrostatics. PET-MAD's energies favour large dipoles more than r²SCAN's do, so it probably exaggerates differences between layers. The slab's free faces can set its gap. The melt's height is fixed by an assumed volume for each oxide, which the added thickness mostly repeats.", "note": "This is one small glass. Its step scatters from glass to glass by 0.6 to 1.2 V, depending on the layer, so only the mean of many is a prediction. A state's shares are as the DFT code divides it among the atoms, and another division would give other shares.", "zero_of_the_shifts": "The blank only adds HfO₂ to HfO₂, which should shift nothing, yet its vacuum step lies 0.26 ± 0.05 V from that of the stack with no layer, for an unknown cause. So the zero of these shifts is unsure by about that much, and those from the blank were mostly more negative than the measured ones. This layer's mean shift is negative from the blank and positive from the stack with no layer, so the calculation doesn't show which way it moves a threshold.", "threshold_shift_of_all_cells_V": {"mean": -0.244, "standard_error": 0.078, "cells": 125, "mean_from_the_stack_with_no_layer": 0.011}, "r2SCAN": {"vacuum_step_hafnia_less_silica_eV": -1.46, "slab_gap_eV": 3.225, "highest_filled_state_shares": {"Si": 0.0, "O": 0.94, "Hf": 0.03, "Ti": 0.03, "W": 0.0}, "lowest_empty_state_shares": {"Si": 0.0, "O": 0.29, "Hf": 0.04, "Ti": 0.31, "W": 0.35}, "threshold_shift_V": -0.632, "largest_force_left_eV_per_angstrom": 0.095, "dopants": {"Ti": {"effective_coordination_number": 4.7, "oxygen_bond_angstrom": 1.893, "share_of_its_oxygens_on_Si": 0.15, "share_of_its_oxygens_on_Hf": 0.7}, "W": {"effective_coordination_number": 5.19, "oxygen_bond_angstrom": 1.87, "share_of_its_oxygens_on_Si": 0.09, "share_of_its_oxygens_on_Hf": 0.64}}, "Si_O_Si_bridges": 45, "oxygens_on_one_Si": 6, "O_O_bonds": 0}, "structure_from_the_learned_potentials": {"cell_angstrom": [10.5, 10.5, 29.0], "elements": "Si O Si Si Si O O O O Si O O Si O O O O O Si O O Si O O Si Si O Si O Si O O O O Si O O Si O Si O O O Si Si O Si Si Si O Si O O O Si O O O O O O O O Si O O O O O Si O O O Hf Hf Hf Hf Hf Hf O Hf O Hf O O O O O Hf Hf O O O O Hf O O O Hf O O O O O Hf O O O O Hf Hf Hf Hf O O O O O O O O Hf O Hf O O O Hf O O O O Hf O O O O Hf O Hf O O Hf O O O O Ti O O O Ti W Ti O O Ti O Ti O O O O O O Ti W O O O", "tags": "11110110001110111110001100100110001001000111100100111100011001000011011112122121111121212221122221111212121121221211221111211221112211222222122211111111111111111111111111", "positions_angstrom": [[8.675, 8.476, 11.316], [9.095, 9.99, 11.662], [7.451, 6.583, 13.278], [2.146, 7.029, 9.305], [8.864, 7.868, 6.204], [9.937, 1.981, 12.007], [1.299, 5.693, 9.799], [5.533, 2.681, 6.542], [7.373, 4.471, 5.902], [2.384, 2.802, 8.757], [4.471, 5.787, 12.5], [0.874, 4.076, 12.011], [5.56, 4.973, 11.596], [10.433, 10.126, 8.433], [3.747, 9.76, 9.915], [8.822, 1.228, 9.675], [7.312, 8.384, 10.33], [3.286, 1.77, 9.569], [8.156, 7.448, 9.258], [9.747, 3.645, 5.253], [7.304, 3.575, 8.346], [9.928, 2.061, 5.633], [4.297, 8.406, 12.096], [9.554, 7.716, 10.125], [4.35, 5.27, 8.662], [6.373, 3.944, 7.052], [2.159, 7.911, 10.653], [0.784, 9.171, 7.42], [3.167, 4.187, 8.542], [0.563, 4.372, 10.413], [7.868, 5.866, 14.672], [6.188, 0.344, 5.523], [8.029, 0.079, 7.368], [1.421, 7.861, 8.106], [0.346, 2.878, 12.998], [2.064, 2.247, 7.294], [4.922, 0.519, 7.876], [5.901, 1.83, 11.832], [10.311, 8.581, 6.283], [8.949, 4.845, 6.034], [3.718, 6.763, 8.741], [2.204, 5.07, 15.655], [6.178, 7.52, 13.601], [8.486, 4.588, 8.888], [4.41, 0.631, 9.414], [1.906, 10.106, 6.737], [2.13, 1.106, 6.161], [8.833, 1.059, 11.293], [5.07, 1.144, 6.376], [5.334, 5.141, 7.393], [3.114, 9.069, 11.237], [8.595, 7.574, 12.658], [5.559, 1.059, 10.456], [9.449, 4.31, 10.157], [7.746, 10.481, 5.763], [3.649, 1.097, 5.577], [9.071, 6.394, 5.529], [5.194, 5.119, 10.034], [5.535, 3.39, 11.821], [9.815, 1.931, 7.262], [0.899, 1.515, 5.162], [5.162, 1.324, 13.181], [9.45, 4.824, 7.591], [9.256, 0.728, 8.201], [8.181, 7.773, 7.689], [7.981, 8.925, 5.323], [7.014, 5.527, 12.101], [7.482, 1.58, 11.981], [8.751, 1.072, 5.046], [4.64, 7.267, 13.179], [7.679, 5.921, 9.293], [1.065, 3.069, 9.602], [1.634, 1.047, 20.346], [7.008, 9.144, 23.525], [7.201, 9.762, 19.974], [8.758, 6.56, 22.426], [5.255, 1.309, 22.424], [3.574, 5.05, 19.707], [5.255, 6.558, 22.428], [5.162, 3.877, 20.104], [6.923, 5.062, 19.662], [6.944, 5.687, 17.762], [7.053, 9.753, 16.681], [5.143, 9.037, 20.042], [1.754, 10.439, 23.895], [8.75, 5.834, 20.199], [0.01, 5.152, 21.947], [1.805, 6.33, 20.263], [0.007, 9.147, 23.526], [1.755, 6.559, 22.431], [0.003, 10.401, 21.942], [1.016, 2.985, 16.986], [7.085, 3.176, 18.727], [3.504, 10.396, 21.94], [0.006, 3.895, 23.528], [7.007, 2.422, 22.136], [1.754, 2.745, 23.952], [5.383, 6.416, 20.107], [0.095, 5.045, 19.829], [8.723, 1.336, 16.47], [8.929, 4.124, 16.654], [8.757, 7.996, 23.953], [1.956, 7.984, 16.424], [5.255, 10.437, 23.897], [3.416, 10.311, 19.811], [0.007, 7.677, 22.136], [10.294, 3.518, 14.41], [7.18, 0.437, 18.334], [8.754, 10.438, 23.901], [10.461, 10.047, 19.836], [8.757, 1.309, 22.426], [3.506, 9.145, 23.524], [10.469, 1.832, 15.762], [1.756, 7.999, 23.954], [5.138, 1.072, 20.245], [0.095, 0.953, 18.337], [7.008, 10.395, 21.94], [3.505, 7.671, 22.139], [3.508, 9.011, 18.174], [8.921, 8.863, 20.156], [3.932, 3.872, 17.903], [5.154, 2.35, 18.688], [0.006, 2.429, 22.133], [8.685, 1.994, 18.408], [9.978, 3.287, 19.274], [7.007, 7.672, 22.137], [8.753, 5.187, 23.898], [0.286, 4.951, 16.209], [8.729, 0.957, 20.254], [6.925, 8.402, 18.407], [5.256, 2.745, 23.95], [3.502, 5.144, 21.944], [1.856, 7.618, 18.496], [1.93, 3.776, 19.748], [7.004, 5.146, 21.942], [3.505, 2.422, 22.137], [5.254, 5.186, 23.9], [3.505, 3.894, 23.528], [8.758, 2.746, 23.954], [1.753, 1.311, 22.422], [0.72, 0.011, 15.772], [5.256, 7.996, 23.951], [7.006, 3.893, 23.526], [1.756, 5.188, 23.907], [1.73, 9.017, 19.991], [3.632, 6.532, 18.282], [1.16, 1.652, 13.807], [3.782, 4.327, 16.082], [6.812, 3.013, 15.027], [3.985, 2.753, 15.111], [0.619, 5.852, 18.026], [1.508, 2.232, 18.784], [5.58, 1.77, 15.004], [1.75, 10.312, 13.954], [8.779, 9.032, 15.951], [5.394, 1.473, 16.844], [3.63, 8.602, 15.875], [2.277, 10.055, 12.217], [5.144, 7.868, 18.605], [5.357, 8.544, 16.589], [0.703, 8.776, 14.174], [3.178, 1.399, 18.487], [10.218, 6.819, 15.677], [3.742, 7.431, 14.502], [3.278, 10.114, 14.945], [7.251, 4.896, 16.108], [0.047, 8.576, 15.943], [0.142, 8.74, 17.877], [6.45, 0.113, 15.007], [5.375, 5.061, 15.755]]}, "structure_after_r2SCAN": {"cell_angstrom": [10.5, 10.5, 29.0], "elements": "Si O Si Si Si O O O O Si O O Si O O O O O Si O O Si O O Si Si O Si O Si O O O O Si O O Si O Si O O O Si Si O Si Si Si O Si O O O Si O O O O O O O O Si O O O O O Si O O O Hf Hf Hf Hf Hf Hf O Hf O Hf O O O O O Hf Hf O O O O Hf O O O Hf O O O O O Hf O O O O Hf Hf Hf Hf O O O O O O O O Hf O Hf O O O Hf O O O O Hf O O O O Hf O Hf O O Hf O O O O Ti O O O Ti W Ti O O Ti O Ti O O O O O O Ti W O O O", "tags": "11110110001110111110001100100110001001000111100100111100011001000011011112122121111121212221122221111212121121221211221111211221112211222222122211111111111111111111111111", "positions_angstrom": [[8.727, 8.475, 11.277], [9.174, 9.979, 11.625], [7.453, 6.593, 13.175], [2.141, 7.016, 9.284], [8.864, 7.868, 6.204], [9.969, 1.969, 11.956], [1.284, 5.686, 9.745], [5.533, 2.681, 6.542], [7.373, 4.471, 5.902], [2.384, 2.802, 8.757], [4.502, 5.748, 12.432], [0.909, 4.086, 11.951], [5.595, 4.926, 11.55], [10.433, 10.126, 8.433], [3.752, 9.718, 9.765], [8.813, 1.236, 9.664], [7.351, 8.402, 10.319], [3.278, 1.765, 9.581], [8.168, 7.447, 9.25], [9.747, 3.645, 5.253], [7.304, 3.575, 8.346], [9.928, 2.061, 5.633], [4.392, 8.357, 11.888], [9.583, 7.694, 10.089], [4.35, 5.27, 8.662], [6.373, 3.944, 7.052], [2.153, 7.89, 10.636], [0.784, 9.171, 7.42], [3.167, 4.187, 8.542], [0.556, 4.374, 10.366], [7.829, 5.87, 14.564], [6.188, 0.344, 5.523], [8.029, 0.079, 7.368], [1.421, 7.861, 8.106], [0.396, 2.87, 12.91], [2.064, 2.247, 7.294], [4.922, 0.519, 7.876], [5.929, 1.779, 11.781], [10.311, 8.581, 6.283], [8.949, 4.845, 6.034], [3.718, 6.763, 8.741], [2.124, 5.124, 15.326], [6.184, 7.541, 13.495], [8.48, 4.592, 8.88], [4.402, 0.629, 9.389], [1.906, 10.106, 6.737], [2.13, 1.106, 6.161], [8.858, 1.038, 11.272], [5.07, 1.144, 6.376], [5.334, 5.141, 7.393], [3.174, 9.036, 11.103], [8.631, 7.566, 12.611], [5.576, 1.029, 10.405], [9.44, 4.31, 10.149], [7.746, 10.481, 5.763], [3.649, 1.097, 5.577], [9.071, 6.394, 5.529], [5.214, 5.067, 10.001], [5.604, 3.349, 11.795], [9.815, 1.931, 7.262], [0.899, 1.515, 5.162], [5.131, 1.228, 13.068], [9.45, 4.824, 7.591], [9.256, 0.728, 8.201], [8.181, 7.773, 7.689], [7.981, 8.925, 5.323], [7.041, 5.526, 12.01], [7.502, 1.51, 11.975], [8.751, 1.072, 5.046], [4.66, 7.257, 13.028], [7.676, 5.926, 9.283], [1.044, 3.061, 9.57], [1.502, 1.042, 20.019], [6.917, 9.138, 23.19], [7.145, 9.798, 19.615], [8.667, 6.554, 22.092], [5.164, 1.302, 22.089], [3.469, 5.096, 19.418], [5.165, 6.551, 22.093], [5.049, 3.903, 19.874], [6.814, 5.039, 19.384], [6.66, 5.72, 17.528], [7.083, 9.427, 16.365], [5.065, 9.038, 19.71], [1.664, 10.433, 23.56], [8.649, 5.815, 19.865], [-0.08, 5.145, 21.612], [1.698, 6.352, 19.945], [-0.084, 9.14, 23.191], [1.665, 6.552, 22.096], [-0.088, 10.394, 21.607], [1.077, 3.088, 16.779], [6.967, 3.165, 18.432], [3.413, 10.39, 21.605], [-0.084, 3.888, 23.193], [6.916, 2.415, 21.801], [1.663, 2.739, 23.617], [5.275, 6.417, 19.838], [-0.012, 5.043, 19.503], [8.821, 1.598, 16.077], [8.793, 4.293, 16.538], [8.667, 7.989, 23.618], [1.92, 7.921, 16.126], [5.165, 10.43, 23.562], [3.344, 10.295, 19.475], [-0.084, 7.671, 21.801], [10.316, 3.472, 14.317], [7.351, 0.279, 17.832], [8.663, 10.431, 23.566], [10.374, 10.072, 19.458], [8.667, 1.303, 22.091], [3.416, 9.138, 23.19], [10.66, 1.732, 15.65], [1.665, 7.992, 23.62], [5.12, 1.035, 19.906], [0.052, 0.998, 17.915], [6.917, 10.388, 21.606], [3.415, 7.664, 21.804], [3.441, 9.033, 17.829], [8.851, 8.895, 19.858], [3.8, 3.94, 17.652], [4.988, 2.424, 18.464], [-0.085, 2.422, 21.798], [8.591, 2.039, 18.013], [9.939, 3.251, 18.969], [6.916, 7.665, 21.802], [8.662, 5.18, 23.563], [0.208, 4.93, 15.921], [8.641, 0.976, 19.884], [6.89, 8.309, 18.176], [5.166, 2.738, 23.615], [3.412, 5.138, 21.61], [1.744, 7.623, 18.196], [1.836, 3.81, 19.54], [6.913, 5.139, 21.607], [3.414, 2.415, 21.802], [5.163, 5.18, 23.565], [3.414, 3.887, 23.193], [8.667, 2.739, 23.619], [1.663, 1.304, 22.088], [0.849, -0.092, 15.54], [5.166, 7.99, 23.616], [6.916, 3.886, 23.191], [1.665, 5.182, 23.572], [1.646, 9.041, 19.661], [3.539, 6.564, 17.998], [1.291, 1.676, 13.662], [3.663, 4.344, 15.805], [6.696, 3.022, 14.88], [3.891, 2.73, 14.892], [0.54, 5.868, 17.728], [1.415, 2.306, 18.554], [5.491, 1.747, 14.882], [1.875, 10.342, 13.757], [8.837, 9.023, 15.511], [5.294, 1.528, 16.699], [3.608, 8.599, 15.68], [2.425, 10.11, 12.047], [5.08, 7.81, 18.329], [5.322, 8.339, 16.34], [0.769, 8.799, 13.819], [3.095, 1.436, 18.244], [10.235, 6.783, 15.268], [3.672, 7.485, 14.264], [3.383, 10.166, 14.785], [7.113, 4.875, 15.93], [0.098, 8.521, 15.552], [0.069, 8.724, 17.537], [6.396, 0.096, 14.967], [5.223, 5.107, 15.446]]}, "run_times": ["melt and quench of 2 cells with the learned potential PET-MAD, 64 runs (170 atoms): 3,708 to 6,446 s each on 4 vCPUs (AMD EPYC).", "r²SCAN relaxation, 128 runs (170 atoms): 111 to 1,023 s each on 16 vCPUs (AMD EPYC, Intel Xeon).", "HSE06 single point, 4 runs (170 atoms): 633 to 946 s each on 16 vCPUs (AMD EPYC, Intel Xeon)."]}